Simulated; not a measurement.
{"formula": "Na5Hf2F13", "space_group": "C2/m", "property": "quasiparticle band gap", "method": {"name": "G₀W₀ from r²SCAN, without phonons or spin–orbit coupling, but for the values that name the coupling", "program": "dft", "known_error": "We have no test on such halides, and in our tests on 47 oxides of early transition metals G₀W₀ from r²SCAN was 0.3 eV wider than the measured band gaps on average, and 1.2 above the edges of absorption."}, "notes": ["For the gap with spin–orbit coupling, each band edge is moved as the coupling moves it in r²SCAN.", "Excitons absorb light below this gap: in our calculations on halides by 0.1 eV in a network with a narrow gap, as in PbI₂, and by 0.5 to 2.3 eV where the gap is wide or the complexes are separate, as in NaCl, LiF and Cs₂TiBr₆.", "The DFT code gives the quasiparticle levels, and our own scripts extrapolate them in plane waves and k-points and interpolate them onto a denser mesh of k-points.", "Coordinates of k are in the reciprocal axes of the conventional cell."], "caution": "Some of these results are doubtful; see the notes after them.", "values": {"band_gap_eV": 11.47, "gap_type": "indirect, but nearly direct", "valence_top_at": "zone-boundary point k = (1, 0, −0.5)", "conduction_bottom_at": "Γ", "least_direct_gap_eV": 11.49, "least_direct_gap_at": "Γ", "numerical_error_eV": 0.17, "quasiparticle_weight_at_valence_top": 0.81, "quasiparticle_weight_at_conduction_bottom": 0.9, "gap_between_the_same_states_in_r²SCAN_eV": 7.59, "gap_between_the_same_states_with_bare_exchange_eV": 18.9, "band_gap_with_spin_orbit_eV": 11.47, "least_direct_gap_with_spin_orbit_eV": 11.49}, "structure": {"cell": {"a": 11.526, "b": 5.476, "c": 8.376, "beta": 97.25}, "sites": [["Na", "2a", 0, 0, 0], ["Na", "4i", 0.164, 0, 0.4278], ["Na", "4i", 0.2777, 0, 0.8456], ["Hf", "4i", 0.4268, 0, 0.2558], ["F", "2d", 0, 0.5, 0.5], ["F", "8j", 0.0619, 0.2618, 0.2498], ["F", "8j", 0.1337, 0.2741, 0.9303], ["F", "8j", 0.1814, 0.2624, 0.6429]], "relaxed_in": "r²SCAN", "starting_structure": "a measured one from the Crystallography Open Database"}, "ground_state": {"method": "r²SCAN", "program": "dft", "energy_above_hull_meV_per_atom": 0, "band_gap_eV": 7.59, "band_gap_with_spin_orbit_eV": 7.59, "magnetic_order": "none"}, "notes_on_the_results": {"notes": ["Other k-points, in another valley or along a flat band, lie so near an edge in energy that whether the gap is direct is too close to tell. Taken at face value, the valence band is about as high at a point near k = (0.53, 0, −0.47) as at the zone-boundary point k = (1, 0, −0.5).", "In r²SCAN the valence-band top is at a point near k = (0.53, 0, −0.47), where G₀W₀'s band is too near its own top to tell which is higher.", "On 30 k-points, with the screening and the empty bands cut off at 100 eV, G₀W₀'s gap is an unconverged 10.64 eV. Extrapolating the mesh, from 9 and 30 points, changes that by −0.01 eV. Extrapolating the basis, by runs with harder PAW files and cutoffs of up to 260 eV on a coarser mesh, and by a remainder that is fitted to higher cutoffs in small cells, changes it by +0.83 eV. An edge lies between the mesh's points, where the correction is interpolated. The numerical error is about ±0.17 eV, mostly from the basis.", "Leaving out phonons usually makes so wide a gap wider than the real one, but G₀W₀ itself can fall short here, and the two errors then partly cancel: against measured gaps with the phonons' narrowing removed, G₀W₀ from r²SCAN was 0.3 eV too narrow in MgO and 0.9 in LiF.", "Spin–orbit coupling changes r²SCAN's gap by under 0.02 eV."]}, "run_times": {"this_property": ["G₀W₀@r²SCAN quasiparticle energies with their ground state, 4 runs (20 atoms): from 19 s (3 k-points, 689 bands, 100 eV screening cutoff) to 88 s (3 k-points, 1,356 bands, 165 eV screening cutoff) on 4 vCPUs (Intel Xeon), summing to 3.1 min.", "G₀W₀@r²SCAN quasiparticle energies with their ground state, 2 runs (20 atoms): 49 s (3 k-points, 2,590 bands, 260 eV screening cutoff) and 50 s (30 k-points, 689 bands, 100 eV screening cutoff) on 16 vCPUs (Intel Xeon).", "r²SCAN single point with band energies, 2 runs (20 atoms, 36 k-points): 16 s (bands at 8 k-points) and 17 s (bands at 2 k-points) on 4 vCPUs (Intel Xeon).", "r²SCAN+SOC single point with band energies (20 atoms, 36 k-points, with a search for the band edges over many further k-points): 16 s on 16 vCPUs (Intel Xeon).", "Together these used 45 vCPU-minutes."]}}